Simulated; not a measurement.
{"formula": "Hg2OsCl8", "space_group": "C2/m", "property": "band gap", "method": {"name": "HSE06, without phonons or spin–orbit coupling", "program": "dft", "known_error": "In our one test on a magnet of a 4d or 5d metal HSE06's gap was about 2 eV wider than the measured one, and in 44 magnetic insulators of 3d metals it missed by 0.7 eV on average."}, "notes": ["Whether the gap is direct is judged in the zone of the magnetic cell, which is twice as large as the crystal's primitive cell and folds its bands.", "Spin–orbit coupling, which is left out, may change this gap.", "The remaining notes are on the crystal's structure and ground state.", "The magnetic orders were compared without spin–orbit coupling, which is strong on Os, and can change which is lowest.", "r²SCAN+rVV10 can choose the wrong magnetic order, or give one to a crystal that really has none."], "caution": "The crystal's structure or ground state is in some doubt; see the notes after the results.", "structure": {"cell": {"a": 11.342, "b": 8.893, "c": 6.574, "beta": 116.73}, "sites": [["Hg", "4i", 0.3386, 0, 0.4965], ["Os", "2a", 0, 0, 0], ["Cl", "4i", 0.1108, 0, 0.7847], ["Cl", "4i", 0.5557, 0, 0.8059], ["Cl", "8j", 0.1486, 0.1796, 0.2418]], "relaxed_in": "r²SCAN+rVV10", "starting_structure": "a calculated one from the Alexandria database"}, "values": {"band_gap_eV": 2.31, "gap_type": "indirect", "least_direct_gap_eV": 2.35, "band_gap_with_spin_orbit_eV": null}, "ground_state": {"method": "r²SCAN+rVV10", "program": "dft", "energy_above_hull_meV_per_atom": 50, "band_gap_eV": 1.27, "band_gap_with_spin_orbit_eV": 0.96, "magnetic_order": "antiferromagnetic"}, "notes_on_the_results": {"notes": ["HSE06 with spin–orbit coupling isn't set up here for magnets. The change that the coupling makes in r²SCAN+rVV10 would leave a gap of 2.00 eV, but what it does to this partly filled shell there needn't hold in HSE06.", "The remaining notes are on the crystal's structure and ground state.", "The crystal's relaxation moved far from the starting structure.", "By the formula's charges, its Os has four 5d electrons, and in an octahedron spin–orbit coupling usually leaves such an ion with no moment (J = 0). So the real crystal may well have no moments on Os, and no order of them. In our tests K₂OsBr₆ and Ba₂YIrO₆ kept their moments even with the coupling, though both are really non-magnetic (Warzanowski et al., doi:10.1103/PhysRevB.108.125120, 2023; and Hammerath et al., arXiv:1707.06027, 2017)."]}, "run_times": {"this_property": ["HSE06 single point with band energies (22 atoms, 15 k-points, bands at 6 k-points, spin-polarised): 62 s on 16 vCPUs (Intel Xeon)."]}}